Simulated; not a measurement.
{"formula": "Rb2LiInBr6", "space_group": "Fm-3m", "property": "electric field gradients and quadrupole couplings", "method": {"name": "r²SCAN+rVV10", "program": "dft", "known_error": "In our tests on 74 crystals, 83 quadrupole couplings of various elements lay typically 10% from the measured ones, and within 25% four times in five, though small ones can be far off."}, "notes": ["The gradients are for atoms at rest. Vzz is the tensor's principal value of largest size. A coupling is the size of eQVzz/h, for the isotope's tabulated quadrupole moment Q (Stone, IAEA, INDC(NDS)-0833, 2021).", "Spin–orbit coupling is left out, which can move the gradients at and beside In. In our tests it moved some heavy elements' by next to nothing, and Bi's in Bi₂Se₃ by over half.", "The remaining notes are on the crystal's structure and ground state.", "The gap of a halide in r²SCAN+rVV10 is typically 25 to 35% too narrow, by our tests."], "structure": {"cell": {"a": 10.697}, "sites": [["Rb", "8c", 0.25, 0.25, 0.25], ["Li", "4a", 0, 0, 0], ["In", "4b", 0.5, 0.5, 0.5], ["Br", "24e", 0.2508, 0, 0]], "relaxed_in": "r²SCAN+rVV10", "starting_structure": "a calculated one from the Alexandria database"}, "values": {"sites": {"Rb": {"Vzz_1e21_V_per_m2": 0.0}, "Li": {"Vzz_1e21_V_per_m2": 0.0}, "In": {"Vzz_1e21_V_per_m2": 0.0}, "Br": {"Vzz_1e21_V_per_m2": 26.5, "asymmetry": 0.0, "Vzz_axis": "along ⟨100⟩ (along its bonds to In and Li)", "isotope": "79Br", "quadrupole_coupling_size_MHz": 198, "highest_NQR_line_MHz": 98.8}}}, "ground_state": {"method": "r²SCAN+rVV10", "program": "dft", "energy_above_hull_meV_per_atom": 13, "magnetic_order": "none"}, "notes_on_the_results": {"notes": ["Among the atoms of Br, Vzz lies along 3 different directions.", "By Löwdin's projections, Br's p orbital along the axis of Vzz holds 1.68 electrons, and the two across it 1.94 each on average. These counts move charge from anions to cations, so they compare only between sites with like neighbours, and to about 0.03 electron. In our tests such counts followed large changes of a gradient, but not always those of about 10%.", "The remaining notes are on the crystal's structure and ground state.", "Another structure of this formula, one from Alexandria in space group P2_1/c, lies 7 meV per atom below the crystal."]}, "run_times": {"this_property": ["r²SCAN+rVV10 single point with electric field gradients (10 atoms, 5×5×5 k-mesh): 15 s on 4 vCPUs (Intel Xeon).", "r²SCAN+rVV10 single point (10 atoms, 5×5×5 k-mesh): 17 s on 4 vCPUs (Intel Xeon).", "Together these used 2.1 vCPU-minutes."]}}